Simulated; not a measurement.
{"formula": "Os2NBr8", "space_group": "P-1", "property": "relaxed structure and formation energy", "method": {"name": "r²SCAN+rVV10", "program": "dft", "known_error": "On crystals of molecules or chains in our tests, it missed measured formation enthalpies by 0.07 eV per atom and volumes by 3% on average. Its competing phases and elements may have used any of our builds. Put on one zero, their energies agreed within 0.13 meV per atom in nine of ten, but about one magnetic run in fifty ended in another state."}, "notes": ["A learned potential took the relaxation's first steps, and DFT finished it. No distortion of lower symmetry was looked for, except any that an order of spins or orbitals brings, so the crystal may be unstable against one.", "The values with spin–orbit coupling rest on a further run, with no atom moved and the spins started along c. All the others leave it out.", "The hull is built from a list of measured and predicted phases of these elements, in the same method. Most of those were relaxed by a learned potential and then loosely by DFT, which in a few left the potential's cell as it was.", "In our tests the cohesive energies of 22 transition metals missed by 0.4 eV per atom on average, and a compound carries its elements' errors in proportion.", "A label such as Br1 counts that element's sites, in the structure's order.", "The formation energy is relative to hcp Os, N₂ molecules and solid Br₂.", "Its gap is called direct or indirect in the zone of the magnetic cell, which is twice as large as the crystal's primitive cell and folds its bands.", "Without a U, the gap in r²SCAN+rVV10 of a compound with moments on an open d shell can be several times too narrow.", "The magnetic orders were compared without spin–orbit coupling, which is strong on Os, and can change which is lowest.", "r²SCAN+rVV10 can choose the wrong magnetic order, or give one to a crystal that really has none."], "structure": {"cell": {"a": 6.584, "b": 6.857, "c": 6.613, "alpha": 91.44, "beta": 84.08, "gamma": 82.62}, "sites": [["Os", "2i", 0.0486, 0.2311, 0.087], ["N", "1a", 0, 0, 0], ["Br", "2i", 0.1177, 0.5878, 0.2023], ["Br", "2i", 0.2164, 0.1162, 0.3814], ["Br", "2i", 0.2868, 0.6979, 0.7098], ["Br", "2i", 0.3768, 0.2082, 0.8749]], "relaxed_in": "r²SCAN+rVV10", "before_relaxation": {"source": "a guess, made by putting other elements into another crystal's structure, and relaxing or resizing it with learned potentials", "space_group": "P-1", "cell": {"a": 6.799, "b": 6.836, "c": 6.867, "alpha": 89.38, "beta": 84.77, "gamma": 80.68}, "sites": [["Os", "2i", 0.0469, 0.2243, 0.0879], ["N", "1a", 0, 0, 0], ["Br", "2i", 0.1109, 0.5865, 0.2005], ["Br", "2i", 0.2045, 0.0967, 0.377], ["Br", "2i", 0.2816, 0.693, 0.7252], ["Br", "2i", 0.3718, 0.2017, 0.8961]]}}, "values": {"formation_energy_eV_per_atom": -0.203, "energy_above_hull_meV_per_atom": 1, "cohesive_energy_eV_per_atom": 3.28, "band_gap_eV": 0.16, "gap_is_direct": false, "least_direct_gap_eV": 0.25, "density_g_per_cm3": 5.83, "volume_Å3_per_atom": 26.75, "magnetic_order": "antiferromagnetic", "kind_of_order_is_decided_in_this_method": true, "net_moment_μB_per_formula_unit": 0.0, "formation_energy_with_spin_orbit_eV_per_atom": -0.205, "band_gap_with_spin_orbit_eV": 0.11, "dimensions_of_bonding": 1, "is_polar": false, "nearest_neighbours_Å": {"Os–N": 1.75, "Os–Br": 2.43}, "neighbours": {"Os": "1 N at 1.75 Å and 5 Br at 2.43 to 2.65 Å [OsNBr₅ octahedron, uneven bonds, angles 84 to 96°]", "N": "2 Os at 1.75 Å (180° apart)", "Br1": "2 Os at 2.57 and 2.65 Å (96° apart)", "Br2": "1 Os at 2.43 Å", "Br3": "1 Os at 2.45 Å", "Br4": "1 Os at 2.44 Å"}, "shortest_distances_of_other_pairs_Å": {"Os–Os": 3.5}, "lowest_mixture_of_other_formulas": [{"formula": "OsBr5", "space_group": "P-1", "share_of_atoms": 0.545, "formation_energy_eV_per_atom": -0.213, "structure_is_from": "OQMD"}, {"formula": "OsBr4", "space_group": "Cmmm", "share_of_atoms": 0.227, "formation_energy_eV_per_atom": -0.218, "structure_is_by_analogy": true}, {"formula": "OsN2Br2", "space_group": "Immm", "share_of_atoms": 0.227, "formation_energy_eV_per_atom": -0.169, "structure_is_from": "our own calculations"}], "energy_above_that_mixture_meV_per_atom": 1}, "notes_on_the_results": {"notes": ["Through its 1 N and 5 Br, Os shares an edge with 1 Os, and a corner with 1 Os (Os–N–Os 180°).", "The strongest bonds, judged by their lengths, form chains, and the shortest contact between those is Br–Br at 3.51 Å.", "Another structure of this formula, one from Alexandria in space group C2/m, lies 26 meV per atom above the crystal.", "Spin–orbit coupling changes the gap by at most a third, and on average narrows the direct gaps by under a third of the least one, so the bands are taken not to be inverted by it."]}, "run_times": {"relaxation_and_ground_state": ["The learned potential PET-MAD, first guess at the structure, which DFT may not use (11 atoms): 12 s on 4 vCPUs (Intel Xeon).", "r²SCAN+rVV10 single point, 23 runs: from 4 s (11 atoms, 72 k-points, light settings) to 30 s (22 atoms, 40 k-points, spin-polarised, light settings) on 16 vCPUs, summing to 4.5 min.", "r²SCAN+rVV10 relaxation, 4 runs (spin-polarised): from 36 s (22 atoms, 72 k-points, 2 steps) to 55 s (11 atoms, 144 k-points, 9 steps) on 16 vCPUs (Intel Xeon), summing to 3.1 min.", "r²SCAN+rVV10 single point with band energies, 3 runs (22 atoms, spin-polarised): from 14 s (24 k-points, bands at 13 k-points) to 2.0 min (72 k-points, bands at 30 k-points) on 16 vCPUs (Intel Xeon), summing to 3.0 min.", "r²SCAN+rVV10+SOC single point with band energies, 2 runs (22 atoms, 24 k-points): 64 s (bands at 13 k-points) and 1.7 min (with a search for the band edges over many further k-points) on 16 vCPUs (Intel Xeon).", "Together these used 3.6 vCPU-hours."]}}